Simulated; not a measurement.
{"formula": "Rb2MgBrCl3", "space_group": "Immm", "property": "relaxed structure and formation energy", "method": {"name": "r²SCAN+rVV10", "program": "dft"}, "notes": ["A learned potential took the relaxation's first steps, and DFT finished it. No distortion of lower symmetry was looked for, except any that an order of spins or orbitals brings, so the crystal may be unstable against one.", "The hull is built from a list of measured and predicted phases of these elements, in the same method. Most of those were relaxed by a learned potential and then loosely by DFT, which in a few left the potential's cell as it was.", "A label such as Cl1 counts that element's sites, in the structure's order.", "The formation energy is relative to bcc Rb, hcp Mg, solid Br₂ and Cl₂ molecules.", "Our list of phases has no other structure of this formula, so none was compared.", "The gap of a halide in r²SCAN+rVV10 is typically 25 to 35% too narrow, by our tests."], "structure": {"cell": {"a": 4.965, "b": 5.226, "c": 16.144}, "sites": [["Rb", "4i", 0, 0, 0.3546], ["Mg", "2a", 0, 0, 0], ["Br", "2d", 0.5, 0, 0.5], ["Cl", "2b", 0, 0.5, 0.5], ["Cl", "4i", 0, 0, 0.1553]], "relaxed_in": "r²SCAN+rVV10", "before_relaxation": {"source": "a calculated one from the Alexandria database", "space_group": "Immm", "cell": {"a": 5.093, "b": 5.361, "c": 16.363}, "sites": [["Rb", "4i", 0, 0, 0.3548], ["Mg", "2a", 0, 0, 0], ["Br", "2d", 0.5, 0, 0.5], ["Cl", "2b", 0, 0.5, 0.5], ["Cl", "4i", 0, 0, 0.1535]]}}, "values": {"formation_energy_eV_per_atom": -2.178, "energy_above_hull_meV_per_atom": 40, "cohesive_energy_eV_per_atom": 3.45, "band_gap_eV": 5.16, "gap_is_direct": false, "least_direct_gap_eV": 5.49, "density_g_per_cm3": 3.02, "volume_Å3_per_atom": 29.92, "magnetic_order": "none", "dimensions_of_bonding": 3, "is_polar": false, "nearest_neighbours_Å": {"Mg–Cl": 2.48, "Mg–Br": 2.61, "Rb–Cl": 3.22}, "neighbours": {"Rb": "7 Cl (1 at 3.22, 2 at 3.51 and 4 at 3.61 Å) and 2 Br at 3.42 Å", "Mg": "4 Cl (2 at 2.48 and 2 at 2.51 Å) and 2 Br at 2.61 Å [MgCl₄Br₂ octahedron]", "Br": "2 Mg at 2.61 Å (180° apart) and 4 Rb at 3.42 Å", "Cl1": "2 Mg at 2.48 Å (180° apart) and 4 Rb at 3.51 Å", "Cl2": "1 Mg at 2.51 Å and 5 Rb (1 at 3.22 and 4 at 3.61 Å)"}, "lowest_mixture_of_other_formulas": [{"formula": "Rb2MgCl4", "space_group": "I4/mmm", "share_of_atoms": 0.5, "formation_energy_eV_per_atom": -2.31, "structure_is_from": "the Materials Project"}, {"formula": "Rb2MgBr2Cl2", "space_group": "I4/mmm", "share_of_atoms": 0.5, "formation_energy_eV_per_atom": -2.127, "structure_is_from": "Alexandria"}], "energy_above_that_mixture_meV_per_atom": 40}, "notes_on_the_results": {"notes": ["Through its 2 Br and 4 Cl, Mg shares corners with 4 Mg (Mg–Cl/Br–Mg 180°). That count leaves out Rb.", "No moments survive from a start with parallel spins.", "The band gap is indirect, from the zone-boundary point k = (0.5, 0.5, 0) to Γ. The least direct gap lies at Γ. Here k is in the reciprocal axes of the conventional cell."], "on_the_method": {"known_error": "On compounds with a large volume per atom in our tests, it missed measured formation enthalpies by 0.06 eV per atom and volumes by 1.7% on average. Its competing phases and elements may have used any of our builds. Put on one zero, their energies agreed within 0.13 meV per atom in nine of ten, but about one magnetic run in fifty ended in another state."}}, "run_times": {"relaxation_and_ground_state": ["The learned potential PET-MAD, first guess at the structure, which DFT may not use (7 atoms): 15 s on 4 vCPUs (AMD EPYC).", "r²SCAN+rVV10 single point, 2 runs (7 atoms): 14 s (48 k-points, spin-polarised) and 16 s (200 k-points) on 4 vCPUs (Intel Xeon).", "r²SCAN+rVV10 relaxation (7 atoms, 48 k-points, 5 steps): 12 s on 4 vCPUs (Intel Xeon).", "r²SCAN+rVV10 single point with band energies, 2 runs (7 atoms, 64 k-points): 10 s (bands at 19 k-points) and 18 s (bands at 79 k-points) on 4 vCPUs (Intel Xeon).", "Together these used 5.7 vCPU-minutes."]}}